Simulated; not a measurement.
{"formula": "Au4ZnAl2", "space_group": "Pbam", "property": "orbital make-up of the electronic states", "method": {"name": "r²SCAN, with Löwdin's projections of the states", "program": "our DFT code", "known_error": "In our tests on 61 crystals, our DFT code and VASP agreed within 0.05 eV on a centre and 1 point on a share nine times in ten, but another choice of orbitals often changes a share by 10 to 60% of itself, and typically moves a centre by 0.1 eV, or by 0.3 for an early metal's d and 0.7 for a metal's p."}, "notes": ["Our DFT code projects the states on free atoms' orbitals, made orthogonal by Löwdin's method, and our own script averages over energy, so counts and shares are approximate.", "A shell's centre is the mean energy of the middle 80% of its filled states, over all its element's atoms, and its marks are the means around their 10% and 90% points. Its count includes its share of the bonds, so a formally empty shell has one too.", "In our tests against measurement (in arXiv:1505.05245 and arXiv:2007.11150), r²SCAN put the d states of Zn and Cd 1.6 to 3.2 eV too high.", "Energies are from the Fermi level, and states are counted down to −12 eV, or −17 for Zn 3d and Al 3p. A shell may have gaps between its marks, so its centre is a mean and needn't be a level. Weight in a distant band can pull a mark far out, and the centre too.", "Densities of states are of both spins, and are converged to about 5%, except beside narrow peaks and in dips. Those at the Fermi level are averaged over about 0.1 eV, so beside a steep edge they take in its tail.", "These states are calculated without spin–orbit coupling, which would split Au 5d."], "caution": "Some of these results are doubtful; see the notes after them.", "values": {"filled_shells": {"Au 5d": {"electrons_per_atom": 9.7, "centre_eV": -5.28, "lower_mark_eV": -7.0, "upper_mark_eV": -3.6}, "Zn 3d": {"electrons_per_atom": 10.0, "centre_eV": -7.82, "lower_mark_eV": -8.2, "upper_mark_eV": -6.4}, "Al 3p": {"electrons_per_atom": 2.4, "centre_eV": -3.99, "lower_mark_eV": -8.0, "upper_mark_eV": -0.6}}, "states_at_the_fermi_level_per_eV_per_atom": 0.24, "mean_states_per_eV_per_atom_in_ranges_from_the_fermi_level": {"−1.5 to 0 eV": 0.3, "−0.3 to 0 eV": 0.26, "0 to 0.3 eV": 0.25, "0 to 1.5 eV": 0.22}, "shares_at_the_fermi_level_percent": {"Al 3p": 44, "Au 5d": 15, "the rest": 40}, "states_at_the_fermi_level_per_eV_per_atom_of_its_element": {"Au 5d": 0.066, "Zn 3d": 0.007, "Al 3p": 0.37}}, "structure": {"cell": {"a": 5.527, "b": 10.62, "c": 4.233}, "sites": [["Au", "4g", 0.1445, 0.2318, 0], ["Au", "4h", 0.1992, 0.9012, 0.5], ["Zn", "2a", 0, 0, 0], ["Al", "4h", 0.151, 0.6321, 0.5]], "relaxed_in": "r²SCAN", "starting_structure": "a calculated one from the Alexandria database"}, "ground_state": {"method": "r²SCAN", "program": "our DFT code", "energy_above_hull_meV_per_atom": 49, "magnetic_order": "none"}, "notes_on_the_results": {"notes": ["Within 1.5 eV of the Fermi level the density of states, per eV and atom and averaged over about 0.1 eV, is highest (0.37) at −1.00 eV. Within 1.5 eV of the Fermi level it is lowest (0.19) at +0.90 eV.", "The rest of the states lies in shells that aren't named, such as most elements' outer s, or in no orbital, as between the atoms. At the Fermi level it is so large that the named shells are a poor description. Most metals' empty p shells aren't projected on, so their neighbours' counts and shares take in part of that weight.", "The remaining notes are on the crystal's structure and ground state.", "The crystal's relaxation moved far from the starting structure."]}, "run_times": {"this_property": ["Our DFT code, r²SCAN single point with density of states (14 atoms, 252 k-points, 1,344-point k-mesh for the density of states): 29 s on 16 vCPUs (AMD EPYC)."]}}